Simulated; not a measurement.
{"formula": "MgZnTe2", "space_group": "Cm", "property": "Pockels effect", "method": {"name": "r²SCAN perturbation theory for χ⁽²⁾, the Raman tensors and the Born charges, and r²SCAN+rVV10 finite displacements for the vibrations at Γ, in a clamped cell at 0 K and at low optical frequency", "program": "The DFT code, with our own scripts for combining those by Veithen, Gonze and Ghosez's formula", "known_error": "In our tests on ten bulk crystals with gaps over 1.5 eV in r²SCAN, a main entry was typically 16% from the measured one and 0.6 to 1.3 times it, but three or four times off against films of AlN and GaN, and other entries were rougher."}, "notes": ["r is in Voigt's notation, with x along a, y along b and z normal to both. Symmetry gives the entries that aren't listed, and all change sign in the inverted crystal.", "Each largest value is over all polarisations of the light and directions of the field. The field's sense, which isn't given, is the one that makes r positive, and its parts' signs follow that.", "A field E changes the refractive index n by −n³rE/2.", "A direction in square brackets is a lattice vector's.", "The electrons' and the ions' parts are given for the six largest entries only.", "The values leave out spin–orbit coupling.", "The remaining notes are on the crystal's structure and ground state.", "The gap in r²SCAN+rVV10 is typically 20 to 30% too narrow, by our tests.", "With spin–orbit coupling a gap in r²SCAN+rVV10 is usually too narrow, so it needn't be nearer the real one than the gap without."], "caution": "The crystal's structure or ground state is in some doubt; see the notes after the results.", "values": {"largest_r_pm_per_V": 2.79, "largest_n3r_pm_per_V": 44.3, "largest_n3r_over_the_permittivity_along_the_field_pm_per_V": 4.94, "of_the_largest_r": {"light_polarised": "along [101]", "field": "at θ = 61° from z and φ = 0° from x", "electrons_part_pm_per_V": 2.96, "ions_part_pm_per_V": -0.17, "clamped_permittivity_along_the_field": 8.98, "vibrations_that_give_most": [{"frequency_cm-1": 249, "part_pm_per_V": -0.21, "kinetic_energy": "84% on Mg and 16% on Te"}, {"frequency_cm-1": 52, "part_pm_per_V": 0.08, "kinetic_energy": "70% on Te and 20% on Zn"}, {"frequency_cm-1": 176, "part_pm_per_V": 0.06, "kinetic_energy": "75% on Zn and 25% on Te"}]}, "r_pm_per_V": {"r13": 1.87, "r51": 1.73, "r21": -1.34, "r11": 1.24, "r62": -1.21, "r33": -0.94, "r23": -0.55, "r42": -0.46, "r53": 0.14, "r31": 0.14}, "electrons_parts_pm_per_V": {"r13": 1.74, "r51": 1.8, "r21": -1.19, "r11": 1.41, "r62": -1.17, "r33": -0.82}, "ions_parts_pm_per_V": {"r13": 0.14, "r51": -0.07, "r21": -0.15, "r11": -0.17, "r62": -0.04, "r33": -0.12}, "refractive_indices_for_light_polarised": {"at θ = 10° from z and φ = 180° from x": 2.464, "along b": 2.499, "at θ = 80° from z and φ = 0° from x": 2.517}}, "structure": {"cell": {"a": 16.352, "b": 4.411, "c": 7.682, "beta": 117.47}, "sites": [["Mg", "2a", 0, 0, 0], ["Mg", "2a", 0.2435, 0, 0.9087], ["Zn", "2a", 0.4933, 0, 0.4899], ["Zn", "2a", 0.7493, 0, 0.4176], ["Te", "2a", 0.0528, 0, 0.7055], ["Te", "2a", 0.3096, 0, 0.3157], ["Te", "2a", 0.5658, 0, 0.2431], ["Te", "2a", 0.8096, 0, 0.8002]], "relaxed_in": "r²SCAN+rVV10", "starting_structure": "a calculated one from the Alexandria database"}, "ground_state": {"method": "r²SCAN+rVV10", "program": "dft", "energy_above_hull_meV_per_atom": 23, "magnetic_order": "none"}, "notes_on_the_results": {"notes": ["The electrons' response keeps r²SCAN's own gap, which is about 2.1 eV on its k-mesh, though a mesh can miss the band edges. The cell is clamped, as above its acoustic resonances, so the part that a piezoelectric strain adds is left out.", "The product n³r is largest for about the same light and field as r.", "The ratio of n³r to the clamped permittivity along the field is largest for about the same light and field as r.", "The remaining notes are on the crystal's structure and ground state.", "Another structure of this formula, one from Alexandria in space group I-42d, lies 7 meV per atom below the crystal."]}, "run_times": {"this_property": ["r²SCAN DFPT Raman tensors and χ⁽²⁾ with their ground state (8 atoms, 75 k-points, 1,008-point k-mesh for the density and further k-points of its own for the field's response): 3.9 min on 16 vCPUs (AMD EPYC).", "r²SCAN+rVV10 finite-difference Γ-point phonons with their ground state (8 atoms, 60 k-points): 2.0 min on 16 vCPUs (Intel Xeon).", "r²SCAN DFPT permittivity and Born charges with their ground state (8 atoms, 60 k-points, 270-point k-mesh for the density and further k-points of its own for the field's response): 78 s on 16 vCPUs (AMD EPYC).", "Together these used 1.9 vCPU-hours."]}}